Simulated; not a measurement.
{"formula": "TaCoRu", "space_group": "P6_3/mmc", "property": "phonon-limited electrical resistivity", "method": {"name": "An attempt at harmonic phonons and their coupling to the electrons by linear response in r²SCAN, without spin–orbit coupling, and then at the Boltzmann equation, whose result our own script scales to the converged plasma energy", "program": "dft", "known_error": "In our tests it gave 0.35 to 1.6 times the measured resistivities of 37 compounds, and typically 0.85 times."}, "notes": ["Its metals are perfectly ordered here, and a real alloy of them may not be. The resistivity is the ordered model's. Scattering by disorder is left out, and can far outweigh the phonons', so the disordered alloy's may be many times higher.", "The DFT code relaxed the crystal again in r²SCAN, where its volume is the same. Linear response gave its harmonic phonons and their coupling to the electrons, on a mesh that stands for a supercell 13 Å wide. The electrons' smearing of 0.4 eV, with which the phonons were calculated, can hide a weak charge-density wave. For the sums over the Fermi surface, the phonons and their coupling were interpolated onto a much denser mesh.", "The remaining notes are on the crystal's structure and ground state.", "r²SCAN puts the magnetic metals Cr, Fe and Co too low in energy beside many of their compounds, so one that has been made can seem unstable, most of all where that element is among its competing phases."], "caution": "Some of these results are doubtful; see the notes after them.", "structure": {"cell": {"a": 4.226, "c": 5.279}, "sites": [["Ta", "2c", "1/3", "2/3", 0.25], ["Co", "2d", "1/3", "2/3", 0.75], ["Ru", "2a", 0, 0, 0]], "relaxed_in": "r²SCAN", "starting_structure": "a calculated one from the Alexandria database"}, "values": {"resistivity_300K_microohm_cm": null}, "ground_state": {"method": "r²SCAN", "program": "dft", "energy_above_hull_meV_per_atom": 55, "magnetic_order": "antiferromagnetic", "kind_of_order_is_decided_in_this_method": false}, "notes_on_the_results": {"notes": ["No value is given. The ground state has moments, which a run in PBEsol didn't keep, and this calculation is of the crystal without them.", "The run's numbers follow all the same. They may be far off.", "By the Boltzmann equation, phonons give a perfect crystal 22.2 μΩ cm at 300 K, as the inverse of its mean conductivity. It is 26.3 in the plane of a and b, and 16.9 along c.", "Carriers, in r²SCAN: a plasma energy of 4.07 eV, 0.75 states per eV per atom at the Fermi level, and a root mean square speed of 0.34 × 10⁶ m/s. The plasma energy is a root mean square over directions. It is 3.72 in the plane of a and b, and 4.71 along c. The density of states is averaged over much less than 0.1 eV, and a mean over that range differs from it.", "Scattering: λ = 0.42, and λ_tr = 0.44 with each collision counted by how much it turns the current. Half of λ_tr comes from phonons under 18.6 meV. The lifetime, by Drude's formula, is 13.3 fs.", "In μΩ cm, the resistivity is 1207 λ_tr over the square of the plasma energy in eV, times 0.95 for how fully 300 K excites the phonons, and times 0.74 for the rest: the current favours the states that scatter least, and the bands change within kT of the Fermi level. With only the temperature and the phonons' excitation changed, as in Ziman's formula, it rises by 0.368% per K at 300 K, and falls to 3.21 μΩ cm at 77 K, where that formula errs high. Half of the resistivity at 77 K comes from phonons under 14.0 meV.", "The mean free path, weighted by the current, is 7.39 nm. A square wire 8 nm wide along c, the best of three directions at right angles, would have 25.9 μΩ cm, if its walls scatter every electron diffusely. Wires in other directions may differ: in our two tests on cubic metals, they gave up to 7% more in NiAl, and about twice as much in ReO₃.", "By Drude's formula, the resistivity is scaled from the plasma energy on the Fermi surface's mesh to the converged one. The mean free path isn't scaled, and its change with the mesh isn't given. With an eighth of the points on the mesh for the Fermi surface, the resistivity comes out within 1%, and the wire's differs by under 1%. The density of states on the mesh for the Fermi surface is 9% above the converged one, so λ is probably about as much too high. The figure that is given for the states at the Fermi level is the converged one, and not the mesh's. There were 2 runs, in which the phonons' mesh, the k-points and the Fermi surface's mesh stood for supercells of the following widths. At 13, 38 and 84 Å, the Fermi surface wasn't well resolved, and λ was 0.42. The run at 13, 38 and 110 Å gave this result. The phonons' own mesh wasn't refined. The phonons were calculated directly at none of the wavevectors that would double the primitive cell, so an instability there could be missed.", "The Fermi level lies on a narrow peak, where the density of states is 30% above its mean over about 0.2 eV either way. The smeared phonons don't feel that peak, and scattering would wash it out, so λ may be too high. Spin–orbit coupling is left out, which may matter with Ta.", "The remaining notes are on the crystal's structure and ground state.", "The magnetic order is undecided, since the lowest states are too close to rank with confidence. DFT often gives a metal weak moments that the real one lacks, so this one's may not be real."]}, "run_times": {"this_property": ["r²SCAN single point, 2 runs (6 atoms): 8 s (180 k-points) and 19 s (1,440 k-points) on 4 vCPUs (Intel Xeon).", "r²SCAN relaxation (6 atoms, 567 k-points, 4 steps): 12 s on 4 vCPUs (Intel Xeon).", "r²SCAN DFPT electron–phonon coupling with its ground state, Boltzmann resistivity and Eliashberg equations, 2 runs (6 atoms, 9×9×9 k-mesh, 3×3×3 q-mesh): 8.3 min (20×20×20 fine k- and q-mesh) and 11 min (26×26×26 fine k- and q-mesh) on 60 vCPUs (Intel Xeon).", "Together these used 19 vCPU-hours."]}}